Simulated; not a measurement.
{"title": "Selective deposition: binding and first reactions of HfCpCl₃ [trichloro(cyclopentadienyl)hafnium] on methylated amorphous SiO₂ (a model of SiOCH), with 2.8 Si–CH₃ and 1.4 OH per nm²", "notation": "A star marks what is bound to the surface. Cp is cyclopentadienyl.", "series": [{"series": "Selective deposition: HfCpCl₃ [trichloro(cyclopentadienyl)hafnium] on each surface", "what_changes": "the surface"}, {"series": "Selective deposition: each precursor on methylated amorphous SiO₂ (a model of SiOCH), with 2.8 Si–CH₃ and 1.4 OH per nm²", "what_changes": "the precursor"}], "method": {"slab": "The slab was cut from a glass that the learned potential PET-MAD-S 1.6 quenched from the melt, and that r²SCAN+rVV10 relaxed to zero stress. Its lower part is held, and the cut bonds there are capped with H or OH. That potential chose which silanols to condense, and CH₃ then took the place of four of the six OH that were left. One OH lies in the open, and the other is sheltered, on a Si that also bears a CH₃. r²SCAN+rVV10 relaxed that, and found none of a learned potential's annealed forms lower. For this record DFT relaxed all but the 34 held atoms of the slab's 109 (Si₂₉C₄H₂₀O₅₆), in a periodic cell of 12.05 by 12.04 Å at 91° (1.45 nm²) that is 32.5 Å high.", "dft": "Plane-wave PAW DFT, with a cutoff of 540 eV (around which the plane waves fade out), the Γ point alone, Gaussian smearing of 0.01 eV and a dipole correction. Each gas is one molecule in a box, at the same cutoff. Structures were converged on r²SCAN+rVV10's own forces, to 0.03 eV/Å unless a doubt says otherwise, by our optimiser, in which a learned potential only chooses the next point. Each energy is then a single point with a search for lower electronic states, magnetic ones included. The values in HSE06-D3(BJ), optB88-vdW, rev-vdW-DF2 and ωB97M-V are such single points on r²SCAN+rVV10's structures, and not those methods' own minima or saddles.", "search_for_poses": "Poses of the whole molecule were proposed by the learned potential PET-MAD-S 1.6.0 and another learned potential, from 240 starts and by brief heating. DFT relaxed 7 of the lowest. The bound state is the lowest that stayed whole, of those and of the reactions' own starts, and a lower one may exist.", "search_for_reactions": "The sorts of reaction were chosen by rule, from the molecule's groups and the face's sites. Each was searched with the potential PET-MAD (PET-MAD-S 1.6, learned from r²SCAN without spin), with D3(BJ) added, from many docked starts at a few sites of each kind and from the lowest poses, by climbing from half-made bonds and by driving them. A second search with a learned potential proposed further paths. DFT followed the likeliest paths of the likeliest sorts, going by their tops and by how firmly their products are held. A product is its own path's, and a lower one may lie at another site. A saddle has a negative curvature in DFT, and was followed down on both sides. No barrier was searched for between the gas, the bound state and a path's own start. A lower path, or another reaction altogether, may exist.", "warnings": "The optimiser's points go through the program's interface for dynamics, which can warn of a trajectory's energy whenever the search jumps to an unrelated structure. A real change of electronic state at a given structure shows against its single point, and is then listed as a doubt.", "states": "All of these are r²SCAN+rVV10's, unless a key names another method. An atom's number is its place in the cell, and a bonded neighbour is any atom within about 1.3 times the sum of the covalent radii, which at a saddle can be a mere contact. Energies count from the surface before the step, with any arriving gas far away. An imaginary wavenumber is from DFT's curvature along a direction that the optimiser's model gave, so its size is a lower limit. A slab's gap and edges are those of the whole thin slab at its k-points, surface states and underside included, so they aren't the material's own. Where a molecule has no bound empty level, its LUMO is a state of its box. The dipole is the whole cell's, and is positive where its positive end is on top. Lists of vibrations hold the other atoms still, and so can give a smaller imaginary one. Positions are those of the molecule and the atoms that hold it, with the vacuum along +z."}, "known_errors": ["This method's transition states missed our check against measurements: r²SCAN+rVV10 put 18 of 19, mostly of small molecules on silicon and metals, lower against the gas than experiments do, and was off by 0.38 eV on average (76% of their mean size, or 3.7 decades in a rate at 250 °C), and rev-vdW-DF2 by 0.30 eV (59%). A second check judged r²SCAN+rVV10's mean errors by pass marks that we fixed beforehand. Its measurements are mostly of small molecules, and its desorptions mostly of weakly bound ones, near 200 K. The 55 free-energy barriers to desorption from metals were 22% off, mostly too high, which passes, but is no better than guessing one value for all (rev-vdW-DF2 was 30% off, mostly too low, and misses). Without Au and Ag r²SCAN+rVV10's error is 32%, which would miss. The 31 on bare oxides and graphite were 18% off, which passes (rev-vdW-DF2 was 29% off, and misses). The 20 prefactors of desorption were 1.5 decades off, mostly too high, which only just passes, but is no better than guessing one value for all. The 16 free-energy barriers to a first reaction on metals were 26% off, mostly too low, which misses (rev-vdW-DF2 was 26% off, mostly too low, and misses). The 14 free-energy barriers to a layer's decomposition on metals were 51% off, mostly too high, which misses, and is no better than guessing one value for all (rev-vdW-DF2 was 50% off, and misses). The worst was four times too high, in a perfect layer that left its fragments no free site, and 3 more layers gave no value. The 10 chances that a precursor reacts at a collision were 4.2 decades off, too high in 8, which misses, and is no better than guessing one value for all (rev-vdW-DF2 was 4.0 decades off, too high in 8, and misses). About half of those references are our estimates from the dose that saturates a face, whereas the calculation is for its best site. The 12 chances that H₂ or CH₄ reacts at a collision with a metal were 1.6 decades off, too high in 12, which passes (rev-vdW-DF2 was 1.0 decades off, too high in 10, and passes). The 43 full layers' densities were 27% off, which misses. On metals the outcome was right for 42 of 43 molecules that react on heating, and 18 of 27 that leave whole, which misses. Another 5 of its slowest cases hadn't ended. No rate was checked for a precursor of Mo, Ru or Hf, on a native oxide, or for any precursor on a layer.", "In r²SCAN+rVV10, 39 bound states moved by 0.02 eV on average (1% of the binding), and by 0.2 eV at most. The tops of 34 fastest reactions moved by 0.11 eV (11% of the barrier): four were lower by 0.1 to 0.5 eV, and three were higher, the worst by 0.8 and 1.2 eV. Once a slower reaction's top fell by 0.5 eV, which made it the fastest. Both searches share their potentials and their rules for sites, so they can miss the same path.", "Outside the rates, energies are electronic ones, extrapolated to no smearing, with no zero-point, thermal or entropy terms and no spin–orbit coupling. They hold for this slab and coverage, and the slab's size wasn't varied for this case.", "The face is one ideal slab, without steps, defects or impurities other than any that its description names, and it carries one such molecule in each cell.", "These are calculated steps on ideal slabs, and no forecast of whether or where a film grows, even where the methods agree. A rule that we built on such steps called 22 of 50 published cases of selective deposition rightly (44%), where always saying “no selectivity” gets 25.", "The SiOCH slab may not be in its lowest form. "], "doubts": ["This is one patch of 1.5 nm² of one glass, whose sites differ from each other and from other patches'. It has strained small rings, and hollows about 5 Å deep. Its methyls are all on top, where a real low-k film also has them inside, and often pores."], "binding": {"value": {"quantity": "adsorption energy, which is negative where it binds. With its sign turned it's the barrier to desorption, if none lies in the way of adsorption", "eV": {"r²SCAN+rVV10": -0.79, "HSE06-D3(BJ)": -0.9, "optB88-vdW": -0.87, "rev-vdW-DF2": -0.62, "ωB97M-V": -0.89}, "agreement": "The slab's 5 methods with dispersion agree on the sign, and span 0.28 eV, or 35% of r²SCAN+rVV10's value."}, "relaxed_poses_above_the_lowest_in_r²SCAN+rVV10_eV": "0.00, 0.00, 0.08, 0.10, 0.11, 0.11, 0.13. These are the relaxations' own energies, before any search for a lower magnetic state.", "held_by": "1 bond between its Hf and the face's O and 1 hydrogen bond between its Cl and the face's H", "shortest_distances_Å": {"its Hf to the face's O": 2.35, "its Cl to the face's H": 2.12}, "its_most_stretched_bond": "Hf–Cl, by 5%", "states": {"the surface alone": {"bonded_neighbours_Å": {"O106": "H107 0.96, Si71 1.62", "H107": "O106 0.96"}, "bader_charges_e": {"O106": -1.43, "H107": 0.61}, "gap_eV": {"r²SCAN+rVV10": 6.29, "HSE06-D3(BJ)": 7.33}, "band_edges_from_the_vacuum_eV": {"r²SCAN+rVV10": {"highest_filled": -7.73, "lowest_empty": -1.43}, "HSE06-D3(BJ)": {"highest_filled": -8.57, "lowest_empty": -1.24}}, "dipole_e_Å": -0.13}, "the free molecule": {"bonded_neighbours_Å": {"Hf110": "Cl123 2.33, Cl121 2.33, Cl122 2.33, C111 2.47, C114 2.48, C113 2.48, C112 2.48, C115 2.48"}, "bader_charges_e": {"Hf110": 2.33}, "homo_lumo_gap_eV": {"r²SCAN+rVV10": 4.69, "HSE06-D3(BJ)": 5.51}}, "the bound molecule": {"bonded_neighbours_Å": {"O106": "H107 0.98, Si71 1.66, Hf110 2.35", "H107": "O106 0.98", "Hf110": "O106 2.35, Cl122 2.36, Cl123 2.38, Cl121 2.46, C111 2.47, C112 2.47, C113 2.48, C115 2.48, C114 2.49"}, "bader_charges_e": {"O106": -1.47, "H107": 0.63, "Hf110": 2.38, "sum over the atoms from the gas": 0.0}, "gap_eV": {"r²SCAN+rVV10": 4.2, "HSE06-D3(BJ)": 5.05}, "dipole_e_Å": -0.3}}, "vibrations": {"method": "r²SCAN+rVV10, harmonic, with imaginary wavenumbers written as negative", "moving_atoms": "C5H6Cl3HfO", "zero_point_energy_less_the_reactants_eV": 0.04, "wavenumbers_per_cm": [3445, 3249, 3237, 3235, 3224, 3217, 1470, 1465, 1393, 1392, 1286, 1151, 1112, 1091, 1085, 1041, 1036, 936, 926, 863, 861, 849, 837, 833, 715, 625, 622, 548, 380, 349, 333, 308, 295, 281, 270, 233, 150, 144, 140, 119, 109, 76, 66, 52, 45, 38, 30, 20]}, "positions_Å": "Si71 10.05 12.74 14.49; O106 10.73 12.95 15.99; H107 10.07 13.34 16.60; Hf110 12.52 13.40 17.44; C111 13.97 11.97 18.83; C112 12.68 11.93 19.42; C113 11.81 11.28 18.51; C114 12.56 10.92 17.37; C115 13.90 11.34 17.56; H116 14.85 12.43 19.26; H117 12.41 12.36 20.37; H118 10.75 11.12 18.66; H119 12.17 10.43 16.49; H120 14.71 11.23 16.86; Cl121 10.48 14.36 18.42; Cl122 13.80 15.12 18.44; Cl123 13.54 13.73 15.32"}, "reactions": [{"sort": "exchange of its Cl with the face's O–H", "equation": "O–H* + HfCpCl₃ → O–Hf(C₅H₅)Cl₂* + HCl", "reacting_bonds": {"where_the_path's_search_began": "at an OH bonded to one Si, with that group's own hydrogen", "bonds_to_form": ["H107–Cl122", "Hf110–O106"], "bonds_to_break": ["O106–H107"], "bonds_free_to_break_or_stay": ["Hf110–Cl122"]}, "outcome": "One saddle was found on the path.", "values": [{"quantity": "barrier, from the bound molecule to the highest saddle", "eV": {"r²SCAN+rVV10": 0.49, "HSE06-D3(BJ)": 0.49, "optB88-vdW": 0.42, "rev-vdW-DF2": 0.38, "ωB97M-V": 0.61}, "agreement": "The slab's 5 methods with dispersion span 0.23 eV, or 47% of r²SCAN+rVV10's value."}, {"quantity": "energy of the highest saddle, from the reactants apart", "eV": {"r²SCAN+rVV10": -0.3, "HSE06-D3(BJ)": -0.41, "optB88-vdW": -0.45, "rev-vdW-DF2": -0.24, "ωB97M-V": -0.28}, "agreement": "The slab's 5 methods with dispersion agree on the sign, and span 0.21 eV, or 70% of r²SCAN+rVV10's value."}, {"quantity": "reaction energy with all the products on the surface, from the reactants apart", "eV": {"r²SCAN+rVV10": -0.58, "HSE06-D3(BJ)": -0.75, "optB88-vdW": -0.8, "rev-vdW-DF2": -0.54, "ωB97M-V": -0.68}, "agreement": "The slab's 5 methods with dispersion agree on the sign, and span 0.26 eV, or 45% of r²SCAN+rVV10's value."}, {"quantity": "reaction energy with the by-product in the gas, from the reactants apart", "eV": {"r²SCAN+rVV10": -0.25, "HSE06-D3(BJ)": -0.4, "optB88-vdW": -0.41, "rev-vdW-DF2": -0.24, "ωB97M-V": -0.34}, "agreement": "The slab's 5 methods with dispersion agree on the sign, and span 0.17 eV, or 68% of r²SCAN+rVV10's value."}, {"quantity": "desorption energy of the by-product, which includes the surface's relaxation afterwards, with no barrier searched for", "eV": {"r²SCAN+rVV10": 0.33, "HSE06-D3(BJ)": 0.35, "optB88-vdW": 0.39, "rev-vdW-DF2": 0.3, "ωB97M-V": 0.34}, "agreement": "The slab's 5 methods with dispersion agree on the sign, and span 0.09 eV, or 27% of r²SCAN+rVV10's value."}], "states": [{"state": "the path's start", "is": "a minimum", "energy_eV": -0.64, "lengths_Å": {"H107–Cl122": 2.08, "Hf110–O106": 2.29, "O106–H107": 0.98, "Hf110–Cl122": 2.49}, "bonded_neighbours_Å": {"O106": "H107 0.98, Si71 1.66, Hf110 2.29", "H107": "O106 0.98", "Hf110": "O106 2.29, Cl121 2.35, Cl123 2.41, Cl122 2.49, C112 2.47, C114 2.47, C115 2.48, C113 2.48, C111 2.48", "Cl122": "Hf110 2.49"}, "bader_charges_e": {"O106": -1.47, "H107": 0.64, "Hf110": 2.38, "Cl122": -0.69, "sum over the atoms from the gas": -0.01}, "gap_eV": {"r²SCAN+rVV10": 4.07, "HSE06-D3(BJ)": 4.91}, "dipole_e_Å": -0.51}, {"state": "the saddle", "is": "a saddle", "energy_eV": -0.3, "lengths_Å": {"H107–Cl122": 1.44, "Hf110–O106": 2.05, "O106–H107": 1.34, "Hf110–Cl122": 2.95}, "angles_deg": {"O106–H107–Cl122": 153, "Hf110–Cl122–H107": 56, "H107–O106–Hf110": 90, "Cl122–Hf110–O106": 62}, "imaginary_wavenumber_per_cm": 282, "bonded_neighbours_Å": {"O106": "Si71 1.63, Hf110 2.05", "H107": "Cl122 1.44", "Hf110": "O106 2.05, Cl121 2.34, Cl123 2.36, Cl122 2.95, C115 2.47, C111 2.47, C112 2.48, C114 2.48, C113 2.49", "Cl122": "H107 1.44, Hf110 2.95"}, "bader_charges_e": {"O106": -1.49, "H107": 0.49, "Hf110": 2.41, "Cl122": -0.56}, "gap_eV": {"r²SCAN+rVV10": 4.17, "HSE06-D3(BJ)": 5.03}, "dipole_e_Å": -0.18}, {"state": "the path's end", "is": "a minimum", "energy_eV": -0.58, "lengths_Å": {"H107–Cl122": 1.3, "Hf110–O106": 1.96, "O106–H107": 1.94, "Hf110–Cl122": 4.06}, "bonded_neighbours_Å": {"O106": "Si71 1.62, Hf110 1.96", "H107": "Cl122 1.30", "Hf110": "O106 1.96, Cl121 2.34, Cl123 2.35, C112 2.47, C111 2.47, C115 2.47, C114 2.49, C113 2.49", "Cl122": "H107 1.30"}, "bader_charges_e": {"O106": -1.5, "H107": 0.35, "Hf110": 2.41, "Cl122": -0.36}, "gap_eV": {"r²SCAN+rVV10": 4.65, "HSE06-D3(BJ)": 5.48}, "dipole_e_Å": -0.03}, {"state": "the surface after the step", "is": "a minimum", "lengths_Å": {"Hf110–O106": 1.93}, "bonded_neighbours_Å": {"O106": "Si71 1.61, Hf110 1.93", "Hf110": "O106 1.93, Cl123 2.35, Cl121 2.35, C115 2.47, C111 2.48, C112 2.48, C114 2.49, C113 2.50"}, "bader_charges_e": {"O106": -1.49, "Hf110": 2.42}, "gap_eV": {"r²SCAN+rVV10": 4.72, "HSE06-D3(BJ)": 5.56}, "band_edges_from_the_vacuum_eV": {"r²SCAN+rVV10": {"highest_filled": -6.8, "lowest_empty": -2.08}, "HSE06-D3(BJ)": {"highest_filled": -7.29, "lowest_empty": -1.73}}, "dipole_e_Å": -0.09}, {"state": "the leaving gas", "is": "a molecule of HCl", "lengths_Å": {"H107–Cl122": 1.28}, "bonded_neighbours_Å": {"H107": "Cl122 1.28", "Cl122": "H107 1.28"}, "bader_charges_e": {"H107": 0.29, "Cl122": -0.29}, "homo_lumo_gap_eV": {"r²SCAN+rVV10": 7.77, "HSE06-D3(BJ)": 8.29}}], "vibrations_at_its_top": {"method": "r²SCAN+rVV10, harmonic, with imaginary wavenumbers written as negative", "moving_atoms": "C5H6Cl3HfO", "zero_point_energy_less_the_reactants_eV": -0.1, "wavenumbers_per_cm": [3251, 3247, 3234, 3222, 3207, 1470, 1465, 1395, 1391, 1390, 1288, 1149, 1090, 1087, 1041, 1036, 935, 931, 874, 863, 861, 849, 843, 835, 781, 744, 625, 623, 363, 339, 323, 287, 284, 260, 256, 169, 140, 130, 121, 103, 95, 70, 52, 41, 30, 24, 15, -236]}, "positions_Å": {"the saddle": "Si71 10.31 0.67 14.46; O106 11.27 0.83 15.77; H107 12.45 1.44 15.64; Hf110 11.61 0.65 17.79; C111 13.46 -0.99 17.64; C112 13.69 -0.22 18.81; C113 12.67 -0.50 19.74; C114 11.78 -1.43 19.14; C115 12.27 -1.74 17.84; H116 14.07 -0.99 16.75; H117 14.50 0.49 18.95; H118 12.55 -0.05 20.71; H119 10.88 -1.82 19.58; H120 11.82 -2.41 17.13; Cl121 11.68 2.65 19.01; Cl122 13.70 1.95 16.16; Cl123 9.31 0.20 18.10", "the surface after the step": "Si71 10.31 0.68 14.48; O106 11.16 0.83 15.84; Hf110 11.32 0.54 17.74; C111 13.60 -0.30 17.28; C112 13.72 0.59 18.37; C113 13.04 0.02 19.48; C114 12.49 -1.22 19.06; C115 12.83 -1.41 17.70; H116 14.00 -0.15 16.29; H117 14.23 1.54 18.36; H118 12.93 0.47 20.45; H119 11.89 -1.88 19.66; H120 12.53 -2.26 17.09; Cl121 11.01 2.67 18.70; Cl123 9.33 -0.61 18.23"}}, {"sort": "exchange of its C₅H₅ with the face's O–H", "equation": "O–H* + HfCpCl₃ → O–HfCl₃* + CpH", "reacting_bonds": {"where_the_path's_search_began": "at an OH bonded to one Si, with that group's own hydrogen", "bonds_to_form": ["H107–C112", "Hf110–O106"], "bonds_to_break": ["O106–H107"], "bonds_free_to_break_or_stay": ["Hf110–C111", "Hf110–C112", "Hf110–C113", "Hf110–C114", "Hf110–C115"]}, "outcome": "One saddle was found on the path. The product has a lower form, which a learned potential found and DFT relaxed, and the way to it wasn't calculated.", "values": [{"quantity": "barrier, from the bound molecule to the highest saddle", "eV": {"r²SCAN+rVV10": 1.2, "HSE06-D3(BJ)": 1.28, "optB88-vdW": 1.06, "rev-vdW-DF2": 1.07, "ωB97M-V": 1.44}, "agreement": "The slab's 5 methods with dispersion span 0.38 eV, or 32% of r²SCAN+rVV10's value."}, {"quantity": "energy of the highest saddle, from the reactants apart", "eV": {"r²SCAN+rVV10": 0.41, "HSE06-D3(BJ)": 0.38, "optB88-vdW": 0.19, "rev-vdW-DF2": 0.45, "ωB97M-V": 0.56}, "agreement": "The slab's 5 methods with dispersion agree on the sign, and span 0.37 eV, or 90% of r²SCAN+rVV10's value."}, {"quantity": "reaction energy with all the products on the surface, from the reactants apart", "eV": {"r²SCAN+rVV10": -0.74, "HSE06-D3(BJ)": -0.87, "optB88-vdW": -1.08, "rev-vdW-DF2": -0.7, "ωB97M-V": -0.8}, "agreement": "The slab's 5 methods with dispersion agree on the sign, and span 0.38 eV, or 51% of r²SCAN+rVV10's value."}, {"quantity": "reaction energy with the by-product in the gas, from the reactants apart", "eV": {"r²SCAN+rVV10": -0.07, "HSE06-D3(BJ)": -0.2, "optB88-vdW": -0.33, "rev-vdW-DF2": -0.16, "ωB97M-V": -0.06}, "agreement": "The slab's 5 methods with dispersion agree on the sign, and span 0.27 eV, about a value near zero."}, {"quantity": "the same, with the product in its settled form", "eV": {"r²SCAN+rVV10": -0.17, "HSE06-D3(BJ)": -0.33, "optB88-vdW": -0.46, "rev-vdW-DF2": -0.25, "ωB97M-V": -0.17}, "agreement": "The slab's 5 methods with dispersion agree on the sign, and span 0.29 eV, or 171% of r²SCAN+rVV10's value."}, {"quantity": "desorption energy of the by-product, which includes the surface's relaxation afterwards, with no barrier searched for", "eV": {"r²SCAN+rVV10": 0.67, "HSE06-D3(BJ)": 0.68, "optB88-vdW": 0.75, "rev-vdW-DF2": 0.53, "ωB97M-V": 0.74}, "agreement": "The slab's 5 methods with dispersion agree on the sign, and span 0.22 eV, or 33% of r²SCAN+rVV10's value."}], "states": [{"state": "the saddle", "is": "a saddle", "energy_eV": 0.41, "lengths_Å": {"H107–C112": 1.37, "Hf110–O106": 2.13, "O106–H107": 1.28, "Hf110–C111": 3.22, "Hf110–C112": 3.51, "Hf110–C113": 3.19, "Hf110–C114": 2.54, "Hf110–C115": 2.56}, "angles_deg": {"O106–H107–C112": 162, "Hf110–C112–H107": 46, "H107–O106–Hf110": 104, "C111–Hf110–O106": 61, "C112–Hf110–O106": 48, "C113–Hf110–O106": 64, "C114–Hf110–O106": 87, "C115–Hf110–O106": 85}, "imaginary_wavenumber_per_cm": 1047, "bonded_neighbours_Å": {"O106": "Si71 1.64, Hf110 2.13", "H107": "C112 1.37", "Hf110": "O106 2.13, Cl123 2.32, Cl121 2.34, Cl122 2.36, C114 2.54, C115 2.56", "C111": "H116 1.08, C115 1.39, C112 1.43", "C112": "H117 1.08, H107 1.37, C111 1.43, C113 1.44", "C113": "H118 1.08, C114 1.39, C112 1.44", "C114": "H119 1.08, C113 1.39, C115 1.45, Hf110 2.54", "C115": "H120 1.08, C111 1.39, C114 1.45, Hf110 2.56"}, "bader_charges_e": {"O106": -1.48, "H107": 0.44, "Hf110": 2.46, "C111": -0.05, "C112": -0.2, "C113": -0.04, "C114": -0.22, "C115": -0.23}, "gap_eV": {"r²SCAN+rVV10": 3.88, "HSE06-D3(BJ)": 4.67}, "dipole_e_Å": -0.62}, {"state": "the path's end", "is": "a minimum", "energy_eV": -0.74, "lengths_Å": {"H107–C112": 1.1, "Hf110–O106": 1.92, "O106–H107": 2.67, "Hf110–C111": 4.33, "Hf110–C112": 3.88, "Hf110–C113": 2.95, "Hf110–C114": 3.0, "Hf110–C115": 3.9}, "bonded_neighbours_Å": {"O106": "Si71 1.62, Hf110 1.92", "H107": "C112 1.10", "Hf110": "O106 1.92, Cl122 2.33, Cl121 2.33, Cl123 2.35", "C111": "H116 1.08, C115 1.35, C112 1.49", "C112": "H107 1.10, H117 1.10, C111 1.49, C113 1.49", "C113": "H118 1.08, C114 1.36, C112 1.49", "C114": "H119 1.08, C113 1.36, C115 1.46", "C115": "H120 1.08, C111 1.35, C114 1.46"}, "bader_charges_e": {"O106": -1.48, "H107": 0.06, "Hf110": 2.48, "C111": -0.04, "C112": 0.01, "C113": -0.13, "C114": -0.1, "C115": -0.02}, "gap_eV": {"r²SCAN+rVV10": 3.69, "HSE06-D3(BJ)": 4.49}, "dipole_e_Å": -0.46}, {"state": "the surface after the step", "is": "a minimum", "lengths_Å": {"Hf110–O106": 1.9}, "bonded_neighbours_Å": {"O106": "Si71 1.62, Hf110 1.90", "Hf110": "O106 1.90, Cl122 2.31, Cl121 2.32, Cl123 2.32"}, "bader_charges_e": {"O106": -1.46, "Hf110": 2.48}, "gap_eV": {"r²SCAN+rVV10": 5.58, "HSE06-D3(BJ)": 6.74}, "band_edges_from_the_vacuum_eV": {"r²SCAN+rVV10": {"highest_filled": -7.94, "lowest_empty": -2.35}, "HSE06-D3(BJ)": {"highest_filled": -8.76, "lowest_empty": -2.03}}, "dipole_e_Å": -0.3}, {"state": "the settled product", "bonded_neighbours_Å": {"O106": "Si71 1.62, Hf110 1.90", "Hf110": "O106 1.90, Cl121 2.31, Cl122 2.32, Cl123 2.32"}, "bader_charges_e": {"O106": -1.46, "Hf110": 2.48}, "gap_eV": {"r²SCAN+rVV10": 5.64, "HSE06-D3(BJ)": 6.81}, "dipole_e_Å": -0.29}]}], "rates": {"about": "Rates are by transition-state theory, from each named method's energies on r²SCAN+rVV10's structures, with a value for each temperature. The spread is the range of the methods' logarithms. rev-vdW-DF2 and optB88-vdW are close kin, so their agreement shows little. Gases are ideal, with their translation, rigid rotation, symmetry number and spin. Calculated vibrations are r²SCAN+rVV10's harmonic ones, of the whole molecule and of the surface's light atoms that it engages. A small imaginary one counts as real, and any under 50 cm⁻¹ is raised to that. Estimated vibrations come from a rule of ours, which turns a gas's rigid motions into soft vibrations and is fitted to calculated ones, so their prefactors are only typical ones. On 919 calculated states, most of them outside that fit, it misses the free energy's thermal part by 12% on average (about 13-fold in a rate at 280 °C), and by far more with bulky ligands, so it's shifted to match a like calculated state where there is one. Every site is taken to cover 0.2 nm², to match the calculated one, to ignore its neighbours and to trap each molecule that strikes it while it's empty. Desorption follows from that by detailed balance. “At once” marks a constant over kT/h, about 10¹³ s⁻¹, where this theory fails and no spread is given. A reaction's rate is how fast an unreacted site is converted for good, if that were its only reaction. A product can fall back until its by-product leaves, or until a further step uses it up, which is assumed to take a second. Only the time that a site spends unreacted is counted, so a rate can exceed that step's. The rate includes the wait for a molecule, so it can't exceed the collisions, and methods that all reach that limit may still differ on the barrier. Tunnelling, other conformers and a weakly bound molecule's free gliding are left out, so the spread isn't the whole error. These are single steps on an ideal face, and not rates of growth.", "celsius": [150, 250, 350, 450], "gas_pressure_Pa": 10, "log10_collisions_with_a_site_per_second": [4.1, 4.1, 4.1, 4.0], "the_whole_molecule": {"vibrations": "calculated", "entropy_of_adsorption_J_per_mol_K_at_250_C_and_1_bar": -206, "desorption": {"log10_prefactor_per_second_at_250_C": 18.6, "arrhenius_activation_energy_eV_at_250_C": {"r²SCAN+rVV10": 0.68, "optB88-vdW": 0.76, "HSE06-D3(BJ)": 0.8, "ωB97M-V": 0.78}, "log10_rate_constant_per_second": {"r²SCAN+rVV10": [10.5, 12.1, "at once", "at once"], "rev-vdW-DF2": [12.6, "at once", "at once", "at once"], "optB88-vdW": [9.5, 11.3, 12.5, "at once"], "HSE06-D3(BJ)": [9.2, 11.0, 12.2, 13.1], "ωB97M-V": [9.4, 11.1, 12.3, 13.2], "spread": [3.4, null, null, null]}}, "log10_share_of_sites_taken_if_it_did_not_react": {"r²SCAN+rVV10": [-6.4, -8.0, -9.1, -9.8], "rev-vdW-DF2": [-8.4, -9.7, -10.5, -11.0], "optB88-vdW": [-5.4, -7.2, -8.4, -9.3], "HSE06-D3(BJ)": [-5.0, -6.9, -8.2, -9.0], "ωB97M-V": [-5.2, -7.1, -8.3, -9.2], "spread": [3.4, 2.8, 2.3, 2.0]}}, "reactions": [{"equation": "O–H* + HfCpCl₃ → O–Hf(C₅H₅)Cl₂* + HCl", "vibrations": "calculated", "over_its_transition_state_from_the_bound_molecule": {"log10_prefactor_per_second_at_250_C": 12.8, "arrhenius_activation_energy_eV_at_250_C": {"r²SCAN+rVV10": 0.36, "rev-vdW-DF2": 0.25, "optB88-vdW": 0.29, "HSE06-D3(BJ)": 0.36, "ωB97M-V": 0.48}, "log10_rate_constant_per_second": {"r²SCAN+rVV10": [8.5, 9.4, 9.9, 10.3], "rev-vdW-DF2": [9.8, 10.4, 10.8, 11.1], "optB88-vdW": [9.4, 10.0, 10.5, 10.8], "HSE06-D3(BJ)": [8.5, 9.3, 9.9, 10.3], "ωB97M-V": [7.1, 8.2, 8.9, 9.5], "spread": [2.7, 2.2, 1.9, 1.6]}}, "log10_reverse_rate_constant_per_second": {"r²SCAN+rVV10": [8.8, 9.3, 9.7, 9.9], "rev-vdW-DF2": [8.6, 9.1, 9.5, 9.8], "optB88-vdW": [8.0, 8.7, 9.1, 9.5], "HSE06-D3(BJ)": [8.2, 8.8, 9.3, 9.6], "ωB97M-V": [7.4, 8.2, 8.7, 9.1], "spread": [1.4, 1.1, 1.0, 0.8]}, "desorption_of_its_by_product": {"log10_prefactor_per_second_at_250_C": 14.8, "arrhenius_activation_energy_eV_at_250_C": {"r²SCAN+rVV10": 0.25, "rev-vdW-DF2": 0.21, "optB88-vdW": 0.31, "HSE06-D3(BJ)": 0.26, "ωB97M-V": 0.25}, "log10_rate_constant_per_second": {"r²SCAN+rVV10": [11.8, 12.4, 12.8, 13.0], "rev-vdW-DF2": [12.3, 12.8, 13.1, "at once"], "optB88-vdW": [11.1, 11.9, 12.3, 12.6], "HSE06-D3(BJ)": [11.6, 12.3, 12.7, 12.9], "ωB97M-V": [11.8, 12.4, 12.7, 13.0], "spread": [1.2, 0.9, 0.8, null]}}, "log10_chance_that_a_colliding_molecule_reacts_before_it_leaves": {"r²SCAN+rVV10": [-2.0, -2.7, -3.2, -3.5], "rev-vdW-DF2": [-2.7, -3.3, -3.7, -4.0], "optB88-vdW": [-0.4, -1.3, -2.0, -2.5], "HSE06-D3(BJ)": [-0.7, -1.7, -2.3, -2.8], "ωB97M-V": [-2.3, -3.0, -3.4, -3.7], "spread": [2.3, 2.0, 1.7, 1.5]}, "log10_rate_per_site_per_second_if_it_were_the_only_reaction": {"r²SCAN+rVV10": [2.1, 1.4, 0.8, 0.5], "rev-vdW-DF2": [1.4, 0.8, 0.3, 0.1], "optB88-vdW": [3.7, 2.8, 2.1, 1.5], "HSE06-D3(BJ)": [3.4, 2.4, 1.7, 1.3], "ωB97M-V": [1.9, 1.1, 0.7, 0.3], "spread": [2.3, 2.0, 1.8, 1.4]}}, {"equation": "O–H* + HfCpCl₃ → O–HfCl₃* + CpH", "vibrations": "calculated and estimated", "over_its_transition_state_from_the_bound_molecule": {"log10_prefactor_per_second_at_250_C": 12.8, "log10_rate_constant_per_second": {"r²SCAN+rVV10": [0.1, 2.5, 4.2, 5.4], "rev-vdW-DF2": [1.6, 3.8, 5.2, 6.3], "optB88-vdW": [1.8, 3.9, 5.3, 6.4], "HSE06-D3(BJ)": [-0.9, 1.7, 3.5, 4.8], "ωB97M-V": [-2.8, 0.2, 2.2, 3.7], "spread": [4.6, 3.7, 3.1, 2.7]}}, "log10_rate_per_site_per_second_if_it_were_the_only_reaction": {"r²SCAN+rVV10": [-6.3, -5.5, -4.9, -4.5], "rev-vdW-DF2": [-6.8, -5.9, -5.3, -4.8], "optB88-vdW": [-3.6, -3.3, -3.1, -2.9], "HSE06-D3(BJ)": [-5.9, -5.2, -4.6, -4.2], "ωB97M-V": [-8.0, -6.9, -6.1, -5.5], "spread": [4.4, 3.6, 3.0, 2.6]}}]}, "run_times": ["placing of the adsorbate's starts, by geometry alone: 4 s on 4 vCPUs (Intel Xeon).", "relaxations with a learned potential, and not DFT, 2 runs (123 atoms): 1 to 49 s each on one shared H100.", "anneals by molecular dynamics, and relaxations with a learned potential, and not DFT, 3 runs (112 to 123 atoms): 18 to 39 s each on one shared H100.", "search for poses with the learned potential PET-MAD-S 1.6.0 and D3 (123 atoms): 1,482 s on 16 vCPUs (AMD EPYC).", "r²SCAN+rVV10 relaxation, with the learned potential PET-MAD choosing the steps, 15 runs (109 to 123 atoms): 42 to 385 s each on 16 vCPUs (AMD EPYC, Intel Xeon).", "r²SCAN+rVV10 single point, with a search for lower electronic states, 15 runs (109 to 123 atoms): 48 to 512 s each on 16 vCPUs (AMD EPYC, Intel Xeon).", "r²SCAN+rVV10 relaxation of a molecule in the DFT code, with the learned potential PET-MAD choosing the steps, 3 runs (2 to 14 atoms): 22 to 64 s each on 8 vCPUs (AMD EPYC, Intel Xeon).", "r²SCAN+rVV10 single point of a molecule in the DFT code, with a search for lower electronic states, 3 runs (2 to 14 atoms): 34 to 63 s each on 8 vCPUs (AMD EPYC, Intel Xeon).", "search for the step's paths with the learned potential PET-MAD and D3(BJ), 2 runs (123 atoms): 3,659 to 4,409 s each on 32 vCPUs (Intel Xeon).", "first guesses at the step's saddles with the learned potential PET-MAD and D3(BJ), 2 runs (123 atoms): 404 to 426 s each on 16 vCPUs (Intel Xeon).", "searches for saddles and their ends with a learned potential, and not DFT, 6 runs (123 atoms): 21 to 292 s each on one shared H100.", "turning groups about their bonds, with no energies, 2 runs: 2 s each on 4 vCPUs (AMD EPYC).", "checks of the proposed structures with the learned potential PET-MAD and D3(BJ), 2 runs (123 atoms): 228 to 1,024 s each on 8 vCPUs (AMD EPYC).", "r²SCAN+rVV10 search for saddles and their ends in the DFT code, with the learned potential PET-MAD choosing the steps, 2 runs (123 atoms): 963 to 2,615 s each on 32 vCPUs (AMD EPYC, Intel Xeon).", "rev-vdW-DF2 single point of a molecule in the DFT code, with a search for lower electronic states, 3 runs (2 to 14 atoms): 20 to 131 s each on 8 vCPUs (AMD EPYC, Intel Xeon).", "optB88-vdW single point of a molecule in the DFT code, with a search for lower electronic states, 3 runs (2 to 14 atoms): 23 to 129 s each on 8 vCPUs (AMD EPYC, Intel Xeon).", "HSE06-D3(BJ) single point of a molecule in the DFT code, with a search for lower electronic states (14 atoms): 14 s on one H100.", "ωB97M-V single point of a molecule in the DFT code, with a search for lower electronic states (14 atoms): 28 s on one H100.", "HSE06-D3(BJ) single point of a molecule in the DFT code, with a search for lower electronic states, 2 runs (2 to 11 atoms): 26 to 30 s each on 8 vCPUs (AMD EPYC, Intel Xeon).", "ωB97M-V single point of a molecule in the DFT code, with a search for lower electronic states, 2 runs (2 to 11 atoms): 58 to 95 s each on 8 vCPUs (AMD EPYC, Intel Xeon).", "rev-vdW-DF2 single point, with a search for lower electronic states, 3 runs (109 to 123 atoms): 34 to 67 s each on 16 vCPUs (AMD EPYC, Intel Xeon).", "optB88-vdW single point, with a search for lower electronic states, 3 runs (109 to 123 atoms): 43 to 124 s each on 16 vCPUs (AMD EPYC, Intel Xeon).", "HSE06-D3(BJ) single point, with a search for lower electronic states (109 atoms): 16 s on one H200.", "ωB97M-V single point, with a search for lower electronic states (109 atoms): 32 s on one H200.", "rev-vdW-DF2 single points on 4 structures in the DFT code, with a search for lower electronic states, 2 runs (123 atoms): 617 to 705 s each on 16 vCPUs (AMD EPYC, Intel Xeon).", "optB88-vdW single points on 4 structures in the DFT code, with a search for lower electronic states, 2 runs (123 atoms): 302 to 421 s each on 16 vCPUs (AMD EPYC, Intel Xeon).", "HSE06-D3(BJ) single points on 4 structures in the DFT code, with a search for lower electronic states, 2 runs (123 atoms): 780 to 2,702 s each on 16 vCPUs (AMD EPYC, Intel Xeon).", "a run of the DFT code that needed more memory, 2 runs (123 atoms): 420 to 3,073 s each on 16 vCPUs (AMD EPYC).", "ωB97M-V single points on 4 structures in the DFT code, with a search for lower electronic states (123 atoms): 5,787 s on 32 vCPUs (Intel Xeon).", "HSE06-D3(BJ) single point, with a search for lower electronic states, 2 runs (112 to 123 atoms): 172 to 499 s each on 16 vCPUs (AMD EPYC, Intel Xeon).", "ωB97M-V single point, with a search for lower electronic states (112 atoms): 1,373 s on 16 vCPUs (AMD EPYC).", "ωB97M-V single points on 4 structures in the DFT code, with a search for lower electronic states (123 atoms): 2,857 s on 16 vCPUs (AMD EPYC).", "r²SCAN+rVV10 force constants by finite differences in the DFT code, 9 runs (109 to 123 atoms): 140 to 1,140 s each on 16 vCPUs (AMD EPYC, Intel Xeon).", "r²SCAN+rVV10 force constants by finite differences in the DFT code, 2 runs (2 to 14 atoms): 57 to 839 s each on 8 vCPUs (Intel Xeon).", "ωB97M-V single point, with a search for lower electronic states (123 atoms): 585 s on 32 vCPUs (AMD EPYC)."]}